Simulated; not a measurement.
{"property": "energy of a planar fault", "host": "BAs", "host_structure": "zinc-blende", "fault": "inclusion of four hexagonally stacked layers on (1 1 1)", "series": ["The inclusion of four hexagonally stacked layers on (1 1 1) in zinc-blende crystals", "Planar faults in zinc-blende BAs"], "definition": "The energy is the excess over the perfect crystal, for each unit of the fault's area. The energy is the whole inclusion's, with both its faces.", "method": "r²SCAN, with plane waves and PAW, in a periodic cell of 38 atoms with no vacuum, and one fault in its 53 Å. The stacking defines the structure, so none was searched for. The atoms and the cell relaxed along the normal, keeping the threefold symmetry. The plane waves faded out smoothly about a cutoff of 390 eV, with Gaussian smearing of 0.01 eV, and energies are taken to zero width. It was relaxed on 8×8×1 k-points, and its energy is on 14×14×1. The DFT code's search for lower electronic states ran on each final structure, and included magnetic ones. HSE06, PBEsol and LDA repeated it as single points on r²SCAN's structures, at 300, 300 and 300 eV. The structures were scaled by 0.997 for PBEsol and 0.989 for LDA, which brings the pure host to that functional's own volume. HSE06 took the coarser mesh, and its energies add r²SCAN's change from that to the finer one. TASK gave band edges alone. There is no spin–orbit coupling, and no vibration or temperature. Neighbours are listed out to 2.53 Å, or to 1.22 times the nearest one's distance if that is more.", "known_errors": "Against measured intrinsic, I2 and single Shockley faults in 20 semiconductors, the median error was 10% (6 mJ/m²) in r²SCAN, 11% in HSE06, 18% in PBEsol and 29% in LDA. r²SCAN missed by a factor of 1.7 to 4.6 in ZnO, where it was low, and in GaN, InN, BeO, ZnS and ZnSe, where it was high. Other stackings' energies weren't checked. Cells half as long again moved 14 faults' energies by 1.2 mJ/m² (0.5%) on average, and at most by 9 (2.5%).", "fault_energy_mJ_per_m2": {"r2SCAN": 139, "HSE06": 129, "PBEsol": 85.6, "LDA": 86.7}, "agreement": "The methods agree on the sign. They span 53.4, or 49% of their mean size.", "band_edges": {"about": "These are one-electron levels of the repeated cell, with no exciton. Each shift is from the perfect crystal's edge, aligned by the atoms' potentials midway between faults, and a narrowing over the gap means that the bands overlap. r²SCAN looked for the edges at the crystal's valleys and along lines of the plane's zone, and the other functionals took its best k-points, which are in the cell's first two reciprocal vectors. A share is a level's within 7 Å of a fault's middle, where 26% of the atoms lie. A level that the fault binds weakly or repels depends on the faults' spacing, and on the field that their steps of potential leave between them. A shift away from the gap comes from the repetition, and a lone fault has none. Against 12 measured falls of an exciton's energy at stacking faults, HSE06's narrowing had a median error of 23% (0.03 eV). It was within 15% for six of seven faults in 4H-SiC and 78% too large for the (4,1) fault, and 31 to 52% too small in GaN, ZnO and GaAs. Other boundaries' levels weren't checked. Cells half as long again moved five narrowings by 0.02 eV (14%) on average, and more than doubled 3C-SiC's, which is polar.", "HSE06": {"perfect_gap_eV": 1.827, "narrowing_eV": 0.072, "last_filled_level": {"shift_eV": 0.108, "share_near_a_fault": 0.75, "k_in_the_plane": [0.0, 0.0]}, "first_empty_level": {"shift_eV": 0.036, "share_near_a_fault": 0.07, "k_in_the_plane": [0.4, 0.0]}}, "r2SCAN": {"perfect_gap_eV": 1.375, "narrowing_eV": 0.067, "last_filled_level": {"shift_eV": 0.102, "share_near_a_fault": 0.74, "k_in_the_plane": [0.0, 0.0]}, "first_empty_level": {"shift_eV": 0.035, "share_near_a_fault": 0.08, "k_in_the_plane": [0.4, 0.0]}}, "TASK": {"perfect_gap_eV": 1.59, "narrowing_eV": 0.067, "last_filled_level": {"shift_eV": 0.106, "share_near_a_fault": 0.72, "k_in_the_plane": [0.0, 0.0]}, "first_empty_level": {"shift_eV": 0.039, "share_near_a_fault": 0.07, "k_in_the_plane": [0.4, 0.0]}}, "agreement_on_the_narrowing": "The methods agree on the sign. They span 0.005, or 7% of their mean size."}, "rise_in_an_electron's_potential_energy_across_the_fault_towards_the_cation_face_eV": {"r2SCAN": -0.124, "HSE06": -0.138, "PBEsol": -0.128, "LDA": -0.128}, "at_the_fault_r2SCAN": {"energy_for_each_cell_of_the_plane_meV": 86.1, "area_of_that_cell_ang2": 9.91, "on_the_coarser_mesh_mJ_per_m2": 140, "expansion_along_the_normal_ang": 0.094, "before_relaxing_mJ_per_m2": 156, "layers_by_cubic_or_hexagonal_stacking": "cccccccchhhhccccccc", "nearest_inequivalent_atoms": [{"element": "B", "height_ang": -5.23, "stacking": "hexagonal", "neighbours_ang": "3 As at 2.072, 1 As at 2.091", "bader_charge_e": 0.2}, {"element": "As", "height_ang": -3.14, "stacking": "hexagonal", "neighbours_ang": "3 B at 2.075, 1 B at 2.091", "bader_charge_e": -0.21}, {"element": "B", "height_ang": -2.44, "stacking": "hexagonal", "neighbours_ang": "3 As at 2.075, 1 As at 2.088", "bader_charge_e": 0.2}, {"element": "As", "height_ang": -0.35, "stacking": "hexagonal", "neighbours_ang": "3 B at 2.075, 1 B at 2.088", "bader_charge_e": -0.2}, {"element": "B", "height_ang": 0.35, "stacking": "hexagonal", "neighbours_ang": "3 As at 2.075, 1 As at 2.088", "bader_charge_e": 0.2}, {"element": "As", "height_ang": 2.44, "stacking": "hexagonal", "neighbours_ang": "3 B at 2.074, 1 B at 2.088", "bader_charge_e": -0.2}, {"element": "B", "height_ang": 3.14, "stacking": "hexagonal", "neighbours_ang": "3 As at 2.074, 1 As at 2.090", "bader_charge_e": 0.2}, {"element": "As", "height_ang": 5.23, "stacking": "hexagonal", "neighbours_ang": "3 B at 2.074, 1 B at 2.090", "bader_charge_e": -0.21}]}, "perfect_crystal_r2SCAN": {"space_group": "F-43m (216)", "unstrained_cell_to_which_the_indices_refer": {"a_ang": 4.785, "b_ang": 4.785, "c_ang": 4.785, "alpha": 90.0, "beta": 90.0, "gamma": 90.0}, "bulk_modulus_at_fixed_shape_and_sites_GPa": 141, "unstrained_gap_eV": 1.38, "atoms": [{"element": "As", "neighbours_ang": "4 B at 2.072", "bader_charge_e": -0.21}, {"element": "B", "neighbours_ang": "4 As at 2.072", "bader_charge_e": 0.21}]}, "structure_r2SCAN": {"space_group": "P3m1 (156)", "cell_ang": [[3.383, 0.0, 0.0], [1.692, 2.93, 0.0], [0.0, 0.0, 52.58]], "atoms_ang": ["B 0.000 0.000 -0.045", "As 0.000 0.000 2.027", "B 3.383 1.953 2.717", "As 3.383 1.953 4.789", "B 1.692 0.977 5.480", "As 1.692 0.977 7.552", "B 0.000 0.000 8.242", "As 0.000 0.000 10.314", "B 3.383 1.953 11.004", "As 3.383 1.953 13.076", "B 1.692 0.977 13.767", "As 1.692 0.977 15.838", "B 0.000 0.000 16.529", "As 0.000 0.000 18.600", "B 3.383 1.953 19.291", "As 3.383 1.953 21.361", "B 1.692 0.977 22.054", "As 1.692 0.977 24.145", "B 3.383 1.953 24.844", "As 3.383 1.953 26.932", "B 1.692 0.977 27.631", "As 1.692 0.977 29.719", "B 3.383 1.953 30.417", "As 3.383 1.953 32.507", "B 1.692 0.977 33.203", "As 1.692 0.977 35.271", "B 0.000 0.000 35.961", "As 0.000 0.000 38.033", "B 3.383 1.953 38.723", "As 3.383 1.953 40.795", "B 1.692 0.977 41.486", "As 1.692 0.977 43.558", "B 0.000 0.000 44.248", "As 0.000 0.000 46.320", "B 3.383 1.953 47.010", "As 3.383 1.953 49.082", "B 1.692 0.977 49.773", "As 1.692 0.977 51.844"]}, "run_times": ["r²SCAN relaxation of the perfect crystal, in the DFT code (2 atoms): 7 s on 8 vCPUs (AMD EPYC).", "r²SCAN relaxation of a fault, with single points of it and of the perfect crystal, in the DFT code (38 atoms): 231 s on 16 vCPUs (Intel Xeon 6975P-C).", "HSE06 single points on r²SCAN's structures, in the DFT code (38 atoms): 552 s on 16 vCPUs (Intel Xeon 6975P-C).", "PBEsol search for the perfect crystal's volume, in the DFT code (2 atoms): 7 s on 8 vCPUs (AMD EPYC).", "PBEsol single points on r²SCAN's structures, in the DFT code (38 atoms): 79 s on 16 vCPUs (Intel Xeon 6975P-C).", "LDA search for the perfect crystal's volume, in the DFT code (2 atoms): 5 s on 8 vCPUs (Intel Xeon).", "LDA single points on r²SCAN's structures, in the DFT code (38 atoms): 96 s on 16 vCPUs (Intel Xeon Platinum 8488C).", "TASK single points on r²SCAN's structures, in the DFT code (38 atoms): 225 s on 16 vCPUs (Intel Xeon 6975P-C)."]}